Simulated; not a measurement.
{"formula": "EuAuIn2", "space_group": "Cmcm", "property": "magnetic ground state among collinear orders", "method": {"name": "r²SCAN", "program": "dft", "known_error": "On compounds whose moments are Eu's in our tests, it told rightly whether a magnet has a net moment or is an antiferromagnet in 40 of 65, gave a net moment to 25 of the 51 antiferromagnets, and gave moments to all 6 that have no magnetic order. Its competing phases and elements may have used one too. Put on one zero, their energies agreed within 0.13 meV per atom in nine of ten, but about one magnetic run in fifty ended in another state."}, "notes": ["The moments are spins alone, and a site's is that within a sphere whose radius is about 0.4 of its atom's shortest bond.", "The values with spin–orbit coupling rest on a further run, with no atom moved and the spins started along c. All the others leave it out.", "The polarisation is averaged over about 0.1 eV.", "Eu's filled 4f levels lie too high, and can add states of one spin at the Fermi level, so the polarisation may be far too large.", "r²SCAN puts Eu's filled 4f levels too high, which narrows the gap of a compound of divalent Eu or closes it, and its volume can be 5% too small.", "r²SCAN can choose the wrong magnetic order in a metal."], "caution": "Some of these results are doubtful; see the notes after them.", "structure": {"cell": {"a": 4.683, "b": 11.093, "c": 7.542}, "sites": [["Eu", "4c", 0, 0.077, 0.25], ["Au", "4c", 0, 0.7903, 0.25], ["In", "8f", 0, 0.3647, 0.0516]], "relaxed_in": "r²SCAN", "starting_structure": "a measured one from the Crystallography Open Database"}, "values": {"magnetic_order": "ferromagnetic", "kind_of_order_is_decided_in_this_method": false, "net_moment_μB_per_formula_unit": 7.07, "magnetisation_T": 0.84, "site_moments_μB": {"Eu": 6.85}, "spin_polarisation_at_fermi_level_percent": 24, "with_spin_orbit": {"sizes_of_spin_moments_μB": {"Eu": 6.79}, "net_spin_moment_μB_per_formula_unit": 6.98}, "without_it_on_the_same_k_points": {"sizes_of_spin_moments_μB": {"Eu": 6.85}, "net_spin_moment_μB_per_formula_unit": 7.04}, "list_of_orders": [{"order": "parallel spins", "energy_meV_per_magnetic_atom": 0}, {"order": "spins opposed in half of the Eu–Eu pairs at 4.14 Å, all at 4.66 Å, half at 5.89 Å and half at 6.04 Å", "energy_meV_per_magnetic_atom": 4.0}, {"order": "spins opposed in all of the Eu–Eu pairs at 4.14 Å, all at 4.66 Å, half at 5.89 Å and half at 6.04 Å", "energy_meV_per_magnetic_atom": 4.5}, {"order": "spins opposed in none of the Eu–Eu pairs at 4.14 Å, none at 4.66 Å, all at 5.89 Å and all at 6.04 Å", "energy_meV_per_magnetic_atom": 4.6}]}, "ground_state": {"method": "r²SCAN", "program": "dft", "energy_above_hull_meV_per_atom": 0}, "notes_on_the_results": {"notes": ["By their coarse meshes of k-points, the list's energies can be several meV off.", "The magnetic order is undecided, since the lowest states are too close to rank with confidence. One of them has opposed spins and no net moment, and the values are for another.", "This is the lowest state found from nine collinear starts. The list's distances and energies, per Eu, are from rougher runs with fewer k-points, on the structure relaxed from parallel spins. With the two compared states relaxed and with the full k-points, the best other state lies 2.3 meV per Eu higher. The list leaves out further states, from +4.9 up.", "Spin–orbit coupling takes the ground state's density of states at the Fermi level from 0.47 to 0.79 per eV per atom. So large a change may come from a sharp peak, and is then unreliable."]}}